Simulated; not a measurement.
{"material": "amorphous Hf₅₆La₃₅Si₉ oxide", "nominal_atomic_percent": {"Hf": 19.82, "La": 12.39, "O": 64.6, "Si": 3.19}, "how_its_cells_were_made": "The learned potential PET-MAD-S 1.6 cooled 6 melts of about 98 atoms (starting temperature 4300 to 4500 K) at 95 to 99 K/ps, with its pressure corrected to DFT's, to 45% of their starting temperature, and then to 300 K in a few ps. VASP, in r²SCAN+rVV10 without spin, then relaxed each glass's atoms and volume at 0 K. Springs kept the hot anions from pairing. So fast a quench leaves more disorder than a real glass has, and the composition may really crystallise or unmix.", "cell": "Number 2 of 6. One cell's values scatter about the glass's.", "atoms_in_the_cell": {"Hf": 19, "La": 12, "O": 62, "Si": 3}, "structure": {"method": "A learned potential's quench, last relaxed in r²SCAN+rVV10 by our DFT code.", "cubic_cell_side_angstrom": 10.958, "positions_angstrom": {"Hf": [[7.13, 9.14, 5.39], [8.59, 10.79, 7.76], [1.4, 8.6, 2.61], [2.71, 7.23, 0.05], [1.47, 6.15, 8.2], [7.0, 5.01, 6.03], [8.03, 8.64, 10.75], [0.08, 9.18, 9.98], [2.98, 0.02, 0.23], [10.33, 3.57, 7.85], [6.84, 0.73, 0.19], [3.44, 4.25, 6.55], [3.97, 7.63, 6.08], [5.46, 6.05, 8.7], [7.38, 3.32, 8.82], [6.85, 3.3, 2.74], [10.49, 1.78, 10.55], [6.46, 5.9, 0.68], [9.1, 6.77, 7.54]], "La": [[5.08, 9.7, 8.92], [5.12, 9.35, 2.47], [9.99, 5.42, 0.0], [2.9, 2.11, 3.37], [10.72, 9.06, 5.41], [0.55, 5.23, 4.92], [4.33, 5.55, 3.29], [3.42, 3.81, 10.78], [8.59, 6.52, 3.2], [8.87, 10.84, 2.71], [1.88, 0.81, 7.74], [5.6, 1.29, 5.63]], "O": [[0.34, 7.34, 3.86], [10.96, 7.04, 6.76], [5.05, 10.77, 0.35], [4.47, 6.03, 10.67], [10.51, 10.35, 8.3], [2.43, 6.41, 6.32], [4.87, 5.66, 5.82], [6.95, 6.67, 7.35], [8.73, 1.8, 8.14], [10.76, 5.18, 2.31], [5.84, 4.14, 7.65], [7.23, 9.77, 1.29], [3.92, 0.12, 4.31], [0.9, 8.06, 0.72], [3.7, 9.78, 6.61], [5.13, 2.9, 3.93], [5.33, 4.32, 1.54], [6.64, 10.57, 4.14], [6.95, 5.02, 9.84], [1.54, 10.86, 5.56], [2.7, 8.68, 4.55], [9.72, 9.54, 0.42], [6.38, 7.61, 10.02], [0.94, 0.11, 10.54], [9.45, 7.84, 9.36], [1.68, 5.56, 10.28], [7.9, 4.6, 1.56], [7.43, 2.86, 5.92], [0.07, 9.97, 3.2], [8.71, 8.82, 6.81], [2.74, 10.11, 2.05], [1.51, 7.93, 9.1], [2.39, 4.36, 1.91], [8.59, 8.74, 4.07], [3.47, 8.97, 10.54], [7.52, 10.32, 9.5], [6.22, 2.1, 9.84], [5.99, 7.09, 2.22], [8.51, 4.63, 7.56], [6.64, 10.46, 6.94], [9.34, 3.44, 9.85], [6.63, 1.52, 1.94], [3.55, 2.26, 6.56], [1.26, 4.24, 7.11], [8.9, 1.12, 0.5], [0.37, 3.17, 0.7], [10.53, 5.48, 8.64], [3.47, 0.47, 9.21], [2.73, 4.34, 4.66], [8.55, 2.29, 3.7], [0.72, 2.96, 3.37], [5.53, 8.1, 4.86], [3.49, 5.12, 8.41], [8.76, 6.09, 5.51], [4.45, 7.65, 7.98], [10.09, 3.06, 5.87], [0.53, 2.28, 8.84], [8.99, 0.58, 5.71], [6.86, 5.0, 4.02], [3.08, 7.31, 2.06], [8.36, 6.95, 0.83], [3.1, 1.85, 1.02]], "Si": [[0.81, 3.92, 2.1], [8.83, 2.18, 5.3], [2.95, 10.16, 5.2]]}}, "density": {"method": "The volume that VASP's r²SCAN+rVV10 gave after the learned potential's quench.", "known_error": "It was 4% from the measured density (root mean square) in 45 oxide glasses and dense films.", "g_per_cm3": 7.74}, "thermal_conductivity": {"method": "Calculated by the harmonic theory of Allen and Feldman, in r²SCAN+rVV10 without spin, by our plane-wave PAW DFT code. That relaxed the cell's atoms again at its volume, to 0.003 eV/Å, and found its force constants by perturbation theory, at 500 eV and Γ. They were interpolated to 4×4×4 wavevectors, with the long-ranged forces of the Born charges. A mode's diffusivity sums its couplings to the others by the heat flux, and we gave that sum's delta function a Gaussian's standard deviation of 1.1 meV, which is four spacings of the lower half of the modes. The modes have Bose–Einstein statistics, and the structure is frozen at every temperature. Anharmonicity, the long free paths of sound waves, any electrons' heat and a film's interfaces are left out.", "known_error": "It usually reads low, and it failed its check on films. For about 55 bulk oxide glasses at room temperature, it gave a median 0.8 of the measured value, and 0.65 to 1.1 for eight in ten. About a quarter of those were measured as diffusivities, which we multiplied by our own heat capacities. For 19 oxide and nitride films the median was 0.8 too, but that range was 0.5 to 1.6, and it predicted the changes between one laboratory's films no better than assuming none. In–Zn and In–Ga–Zn oxides read 0.45 to 0.75, and no oxide of Hf or Zr could be checked. Other temperatures are nearly unchecked, and the cold values can be much lower still, as Si₃N₄'s was at 100 K.", "at_300_k_w_per_m_k": 0.737, "along_x_y_and_z_at_300_k_w_per_m_k": [0.728, 0.721, 0.763], "by_temperature_w_per_m_k": {"100 K": 0.381, "150 K": 0.518, "200 K": 0.618, "250 K": 0.688, "300 K": 0.737, "400 K": 0.797, "500 K": 0.829, "600 K": 0.848}}, "dielectric_response": {"method": "Perturbation theory in r²SCAN+rVV10 by our DFT code, on a shifted 2×2×2 mesh, with the ions' part from the harmonic modes at Γ. One soft mode can dominate that part in a cell.", "known_error": "These weren't themselves checked against measurements. In 356 oxide cells both constants were a median 2% above those of a method in VASP, whose static constant erred by about 25% against measured oxides. That one was 1.6 to 1.8 times too high for five of nine films with much La or Zr, and only 0.4 to 0.6 of the four highest measured constants, those of Nb₂O₅, SrTa₂O₆, LaLuO₃ and a bismuth borate.", "electronic_dielectric_constant": 4.16, "static_dielectric_constant": 23.2, "mean_born_charges_e": {"Hf": 4.88, "La": 4.21, "O": -2.47, "Si": 3.28}}, "run_times": ["r²SCAN+rVV10 relaxation, perturbation theory with a field and Allen–Feldman sums in our DFT code (96 atoms): 790 s on 16 vCPUs (AMD EPYC)."]}